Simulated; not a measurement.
{"formula": "CeHf7O16", "space_group": "P1", "property": "quasiparticle band gap", "method": {"name": "G₀W₀ from r²SCAN with the DFT code's correction for the incomplete basis, without phonons or spin–orbit coupling, but for the values that name the coupling", "program": "The DFT code, with the basis correction from", "known_error": "In our tests on 2 compounds of Ce, G₀W₀ from r²SCAN with the basis correction and the self-energy's diagonal alone was 0.5 eV (382%) wider than the one measured band gap, of 0.13 eV. It lay 0.07 eV below one measured optical gap (2%), which an exciton can lower. Spin–orbit coupling was included in those tests."}, "notes": ["Whether the gap is direct is left open, since the calculated cell is nearly 2 copies of a smaller one, whose bands it folds together.", "For the gap with spin–orbit coupling, each band edge is moved as the coupling moves it in r²SCAN.", "Excitons absorb light below this gap: by some tens of meV in a covalent semiconductor, by up to several tenths of an eV in an oxide, and by 1 to 4 eV where molecular ions or separate groups, such as NO₂⁻ or VO₄³⁻, hold them."], "caution": "The crystal's structure or ground state is in some doubt; see the notes after the results.", "structure": {"cell": {"a": 7.175, "b": 7.263, "c": 7.323, "alpha": 60.39, "beta": 60.82, "gamma": 89.68}, "sites": [["Ce", "1a", 0.0023, 0.0022, -0.0019], ["Hf", "1a", 0.0262, 0.5426, 0.9484], ["Hf", "1a", 0.0468, 0.026, 0.4463], ["Hf", "1a", 0.4942, 0.0048, 0.5104], ["Hf", "1a", 0.5095, 0.4938, 0.0093], ["Hf", "1a", 0.522, 0.0413, 0.9453], ["Hf", "1a", 0.5367, 0.5188, 0.4494], ["Hf", "1a", 0.9918, 0.5157, 0.5098], ["O", "1a", 0.0025, 0.3403, 0.8346], ["O", "1a", 0.1247, 0.8931, 0.7357], ["O", "1a", 0.1734, 0.8742, 0.2228], ["O", "1a", 0.1776, 0.3576, 0.1166], ["O", "1a", 0.3072, 0.4824, 0.3537], ["O", "1a", 0.3712, 0.6757, 0.6178], ["O", "1a", 0.4018, 0.1703, 0.697], ["O", "1a", 0.4065, 0.116, 0.2439], ["O", "1a", 0.4896, 0.8112, 0.8515], ["O", "1a", 0.6162, 0.3974, 0.7494], ["O", "1a", 0.6561, 0.8439, 0.1289], ["O", "1a", 0.6726, 0.3887, 0.2016], ["O", "1a", 0.8153, 0.0088, 0.3499], ["O", "1a", 0.8731, 0.1701, 0.6353], ["O", "1a", 0.8761, 0.6771, 0.7083], ["O", "1a", 0.8963, 0.6036, 0.2544]], "relaxed_in": "r²SCAN", "starting_structure": "an ordered model of a disordered alloy, made by putting other elements into a structure from the Materials Project or the Crystallography Open Database and relaxing it with the learned potential PET-OMat"}, "values": {"band_gap_eV": 3.92, "gap_type": null, "least_direct_gap_eV": null, "numerical_error_eV": 0.26, "quasiparticle_weight_at_valence_top": 0.76, "quasiparticle_weight_at_conduction_bottom": 0.59, "gap_between_the_same_states_in_r²SCAN_eV": 2.15, "gap_between_the_same_states_with_bare_exchange_eV": null, "band_gap_with_spin_orbit_eV": 3.82}, "ground_state": {"method": "r²SCAN", "program": "dft", "energy_above_hull_meV_per_atom": 44, "band_gap_eV": 2.15, "band_gap_with_spin_orbit_eV": 2.04, "magnetic_order": "none"}, "notes_on_the_results": {"notes": ["On 27 k-points, with the screening and the empty bands cut off at 100 eV, G₀W₀'s gap is an unconverged 4.58 eV between the final edge states. Extrapolating the mesh, from 8 and 27 points, changes that by −0.01 eV. The DFT code's own correction for the incomplete basis, taken from two further runs on that finer mesh, one without it and one with it and with the program's own choice of bands and screening cutoff, changes it by −0.65 eV. The numerical error is about ±0.26 eV, mostly from the basis. The basis's share of that error isn't measured for this crystal, but is taken as 40% of the correction, and at least 0.25 eV.", "An edge lies at a k-point that only the coarser mesh has, so the gap with bare exchange isn't given.", "With a quasiparticle's weight this low, the one-step correction is unreliable.", "The compact f levels of Ce converge very slowly with the basis in GW, so where they form a band edge, the gap rests on the DFT code's correction for that basis, and may be off by a few tenths of an eV.", "An empty f level of Ce may form the conduction bottom.", "As is usual, this G₀W₀ takes only the self-energy's diagonal, and linearises the quasiparticle equation. The weights Z are from the runs without the basis correction.", "The DFT code gives the quasiparticle levels and their correction for the basis, and our own scripts extrapolate them in k-points and interpolate them onto a denser mesh of k-points.", "The remaining notes are on the crystal's structure and ground state.", "The ground state's band edges weren't searched for again with spin–orbit coupling, so its gap with that may be too wide."]}, "run_times": {"this_property": ["G₀W₀@r²SCAN quasiparticle energies with their ground state (24 atoms, 2×2×2 k-mesh, 770 bands, 100 eV screening cutoff): 24 s on 16 vCPUs (AMD EPYC).", "G₀W₀@r²SCAN quasiparticle energies with their ground state (24 atoms, 3×3×3 k-mesh, 770 bands, 100 eV screening cutoff): 3.8 min on 60 vCPUs (Intel Xeon).", "r²SCAN single point with band energies (24 atoms, 36 k-points, bands at 14 k-points): 21 s on 16 vCPUs (AMD EPYC).", "r²SCAN single point with band energies (24 atoms, 36 k-points, bands at 2 k-points): 54 s on 4 vCPUs (AMD EPYC).", "G₀W₀@r²SCAN quasiparticle energies without the basis correction, with their ground state (24 atoms, 3×3×3 k-mesh, 770 bands, 100 eV screening cutoff): 3.5 min on 16 vCPUs (Intel Xeon).", "G₀W₀@r²SCAN quasiparticle energies with the basis correction, with their ground state (24 atoms, 3×3×3 k-mesh, 612 bands, 100 eV screening cutoff): 4.7 min on 16 vCPUs (Intel Xeon).", "r²SCAN+SOC single point with band energies (24 atoms, 36 k-points, with a search for the band edges over many further k-points): 19 min on 16 vCPUs (AMD EPYC).", "Together these used 11 vCPU-hours."]}}